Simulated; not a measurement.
{"formula": "ZrNi15In4", "space_group": "P4/mmm", "property": "relaxed structure and formation energy", "method": {"name": "r²SCAN", "program": "dft", "known_error": "On magnetic metals in our tests, it missed measured formation enthalpies by 0.08 eV per atom and volumes by 2% on average. Its competing phases and elements may have used any of our builds. Put on one zero, their energies agreed within 0.13 meV per atom in nine of ten, but about one magnetic run in fifty ended in another state."}, "notes": ["A learned potential took the relaxation's first steps, and DFT finished it. No distortion of lower symmetry was looked for, except any that an order of spins or orbitals brings, so the crystal may be unstable against one.", "The hull is built from a list of measured and predicted phases of these elements, in the same method. Most of those were relaxed by a learned potential and then loosely by DFT, which in a few left the potential's cell as it was.", "In our tests the cohesive energies of 22 transition metals missed by 0.4 eV per atom on average, and a compound carries its elements' errors in proportion.", "The states at the Fermi level are averaged over about 0.1 eV.", "A label such as Ni1 counts that element's sites, in the structure's order.", "The formation energy is relative to ω-Zr (lower in r²SCAN than its usual form), ferromagnetic fcc Ni and tetragonal In.", "Our list of phases has no other structure of this formula, so none was compared."], "caution": "Some of these results are doubtful; see the notes after them.", "values": {"formation_energy_eV_per_atom": -0.121, "energy_above_hull_meV_per_atom": 60, "cohesive_energy_eV_per_atom": 4.37, "band_gap_eV": 0.0, "states_at_fermi_level_per_eV_per_atom": 0.69, "unenhanced_sommerfeld_coefficient_mJ_per_K2_per_mol_of_atoms": 1.63, "density_g_per_cm3": 9.38, "volume_Å3_per_atom": 12.67, "magnetic_order": "ferromagnetic", "kind_of_order_is_decided_in_this_method": false, "net_moment_μB_per_formula_unit": 3.36, "dimensions_of_bonding": 3, "is_polar": false, "nearest_neighbours_Å": {"Ni–In": 2.61, "Ni–Ni": 2.61, "Zr–Ni": 2.62}, "neighbours": {"Zr": "12 Ni at 2.62 Å [cuboctahedron]", "Ni1": "8 Ni at 2.62 Å and 4 Zr at 2.62 Å [cuboctahedron]", "Ni2, Ni3, Ni4 and Ni6": "4 In at 2.61 to 2.62 Å and 8 Ni at 2.61 to 2.62 Å [cuboctahedron]", "Ni5": "2 In at 2.62 Å, 8 Ni at 2.62 Å and 2 Zr at 2.62 Å [cuboctahedron]", "In1 and In2": "12 Ni at 2.61 to 2.62 Å [cuboctahedron]"}, "shortest_distances_of_other_pairs_Å": {"In–In": 3.68, "Zr–In": 3.7, "Zr–Zr": 3.71}, "lowest_mixture_of_other_formulas": [{"formula": "Ni", "share_of_atoms": 0.4}, {"formula": "NiIn", "space_group": "P6/mmm", "share_of_atoms": 0.3, "formation_energy_eV_per_atom": -0.222, "structure_is_from": "the Materials Project"}, {"formula": "ZrNi4In", "space_group": "F-43m", "share_of_atoms": 0.3, "formation_energy_eV_per_atom": -0.382, "structure_is_from": "the Materials Project"}], "energy_above_that_mixture_meV_per_atom": 60}, "structure": {"cell": {"a": 3.706, "c": 18.45}, "sites": [["Zr", "1a", 0, 0, 0], ["Ni", "1c", 0.5, 0.5, 0], ["Ni", "2e", 0, 0.5, 0.5], ["Ni", "2h", 0.5, 0.5, 0.2004], ["Ni", "2h", 0.5, 0.5, 0.3996], ["Ni", "4i", 0, 0.5, 0.1002], ["Ni", "4i", 0, 0.5, 0.3], ["In", "2g", 0, 0, 0.2004], ["In", "2g", 0, 0, 0.4]], "relaxed_in": "r²SCAN", "before_relaxation": {"source": "a guess, made by putting other elements into a known structure and scaling its cell", "space_group": "P4/mmm", "cell": {"a": 3.759, "c": 18.535}, "sites": [["Zr", "1a", 0, 0, 0], ["Ni", "1c", 0.5, 0.5, 0], ["Ni", "2e", 0, 0.5, 0.5], ["Ni", "2h", 0.5, 0.5, 0.2057], ["Ni", "2h", 0.5, 0.5, 0.4022], ["Ni", "4i", 0, 0.5, 0.1079], ["Ni", "4i", 0, 0.5, 0.3039], ["In", "2g", 0, 0, 0.2062], ["In", "2g", 0, 0, 0.4019]]}}, "notes_on_the_results": {"notes": ["The magnetic order is undecided, since the lowest states are too close to rank with confidence. DFT often gives a metal weak moments that the real one lacks, so this one's may not be real."]}, "run_times": {"relaxation_and_ground_state": ["The learned potential PET-OMat, first guess at the structure, which DFT may not use (20 atoms): 13 s on 4 vCPUs (Intel Xeon).", "r²SCAN single point, 11 runs (20 atoms): from 23 s (128 k-points, light settings) to 86 s (128 k-points, spin-polarised, light settings) on 4 vCPUs (Intel Xeon), summing to 9.8 min.", "r²SCAN single point, 8 runs (spin-polarised): from 23 s (20 atoms, 128 k-points, light settings) to 4.1 min (40 atoms, 450 k-points) on 16 vCPUs, summing to 11 min.", "r²SCAN relaxation, 2 runs (20 atoms, spin-polarised): 31 s (144 k-points, 5 steps) and 3.6 min (900 k-points, 4 steps) on 16 vCPUs (Intel Xeon).", "r²SCAN single point, 3 runs (spin-polarised, light settings): from 1.7 min (40 atoms, 81 k-points) to 8.1 min (20 atoms, 128 k-points) on 16 vCPUs, summing to 17 min.", "r²SCAN single point with band energies (20 atoms, 900 k-points, bands at 102 k-points, spin-polarised): 40 s on 16 vCPUs (AMD EPYC).", "Together these used 9.3 vCPU-hours."]}}